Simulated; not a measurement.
{"formula": "Sn2Cl3F", "space_group": "C2/m", "property": "effective masses", "method": {"name": "r²SCAN+rVV10 without spin–orbit coupling or phonons, as the bare bands' conductivity masses, averaged over each edge's carriers at 300 K", "program": "The DFT code and BoltzTraP2 26.3.1", "known_error": "We have no test on bands as narrow as its holes', whose masses depend strongly on the functional, and whose real carriers often hop as small polarons, while in our tests the electrons' masses of 12 semiconductors were 8% off HSE06's."}, "notes": ["The layers lie in the ab plane.", "A carrier's mass is the harmonic mean over directions.", "The distance to the next band is the least at one k-point, among the states within 0.1 eV of the edge.", "Coordinates of k are in the reciprocal axes of the conventional cell.", "The remaining notes are on the crystal's structure and ground state.", "The gap of a halide in r²SCAN+rVV10 is typically 25 to 35% too narrow, by our tests."], "structure": {"cell": {"a": 15.792, "b": 4.092, "c": 10.744, "beta": 115.07}, "sites": [["Sn", "4i", 0.1118, 0, 0.4614], ["Sn", "4i", 0.3752, 0, 0.1739], ["Cl", "4i", 0.1419, 0, 0.9999], ["Cl", "4i", 0.2706, 0, 0.3778], ["Cl", "4i", 0.4483, 0, 0.7648], ["F", "4i", 0.0642, 0, 0.6373]], "relaxed_in": "r²SCAN+rVV10", "starting_structure": "a calculated one from the Alexandria database"}, "values": {"electron_mass_mₑ": 0.69, "electron_masses_by_direction_mₑ": {"at 8° from a": 0.47, "along b": 0.59, "at 8° from the normal to the ab plane": 1.9}, "electron_mass_within_layers_mₑ": 0.53, "electron_density_of_states_mass_mₑ": 0.76, "effective_density_of_conduction_states_at_300_K_per_cm3": 1.7e+19, "conduction_bottom_at": "zone-boundary point k = (1, 0, −0.5)", "distance_to_the_next_conduction_band_eV": 0.6, "hole_mass_mₑ": 3.1, "hole_masses_by_direction_mₑ": {"at 2° from [10−1]": 2.0, "along b": 4.0, "at 22° from [101]": 4.8}, "hole_mass_within_layers_mₑ": 2.9, "hole_density_of_states_mass_mₑ": 5.0, "effective_density_of_valence_states_at_300_K_per_cm3": 2.8e+20, "valence_top_at": "near k = (0.08, 0.23, 0)", "distance_to_the_next_valence_band_eV": 0.02}, "ground_state": {"method": "r²SCAN+rVV10", "program": "dft", "energy_above_hull_meV_per_atom": 108, "magnetic_order": "none"}, "run_times": {"this_property": ["r²SCAN+rVV10 single point with band energies, 5 runs (12 atoms, 36 k-points): from 9 s (bands at 58 k-points) to 19 s (bands at 320 k-points) on 16 vCPUs (Intel Xeon), summing to 71 s.", "r²SCAN+rVV10 single point with band energies (12 atoms, 36 k-points, bands at 1 k-point): 5 s on 4 vCPUs (Intel Xeon).", "BoltzTraP2, band interpolation and Boltzmann transport (12 atoms, 4 bands, 572 irreducible k-points): 6 s on 4 vCPUs (Intel Xeon).", "Together these used 20 vCPU-minutes."]}}